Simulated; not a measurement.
{"formula": "FeAu3O6", "space_group": "C2/m", "property": "electronic permittivity and Born charges", "method": {"name": "HSE06 perturbation theory, with the ions held, on the structure from r²SCAN+U (U = 2.5 eV on Fe), in its magnetic order", "program": "dft", "known_error": "In our tests of HSE06 on 15 magnetic insulators, beside four in which it gave no value or didn't finish, the electronic permittivity was typically 6% from the measured one, and no crystal's mean error was much over 10%, except in two compounds of Eu, whose values were 20 and 51% too high."}, "notes": ["The indices and the reflectance, at normal incidence, hold well below the gap and above the vibrations, and the polarisability is by Clausius and Mossotti's relation. A single permittivity is a mean over directions, and the single index and the reflectance follow from the mean electronic permittivity. The principal indices are listed lowest first, and the birefringence is their spread.", "Tensors have x along a and y in the plane of a and b, and a Born tensor is that of the atom at its site's listed position, with a row for each direction of the field. An element's sites are numbered in the structure's order.", "The structure's stability wasn't tested in HSE06.", "The values leave out spin–orbit coupling.", "The remaining notes are on the crystal's structure and ground state.", "In our tests on oxides, the gap in r²SCAN with a U missed measured ones by 0.5 eV on average, and was about as often too wide as too narrow.", "r²SCAN+U can choose the wrong magnetic order, or give one to a crystal that really has none."], "caution": "Some of these results are doubtful; see the notes after them.", "structure": {"cell": {"a": 9.36, "b": 6.309, "c": 4.382, "beta": 90.78}, "sites": [["Fe", "2a", 0, 0, 0], ["Au", "2b", 0, 0.5, 0], ["Au", "4f", 0.25, 0.25, 0.5], ["O", "4i", 0.1721, 0, 0.7172], ["O", "8j", 0.0837, 0.2486, 0.217]], "relaxed_in": "r²SCAN+U (U = 2.5 eV on Fe)", "starting_structure": "a guess, made by putting other elements into another crystal's structure, and relaxing or resizing it with learned potentials"}, "values": {"electronic_permittivity": 6.56, "refractive_index": 2.56, "principal_refractive_indices": [2.122, 2.749, 2.759], "birefringence": 0.637, "reflectance_below_the_gap": 0.192, "electronic_polarisability_Å3_per_formula_unit": 20.1, "electronic_permittivity_tensor": [[6.15, 0, 1.55], [0, 7.56, 0], [1.55, 0, 5.96]], "born_charges_e": [{"site": "Fe", "mean": 4.52, "tensor": [[4.28, 0, -0.36], [0, 5.23, 0], [-0.96, 0, 4.06]]}, {"site": "Au1", "mean": 2.09, "tensor": [[1.01, 0, 0.82], [0, 3.82, 0], [0.56, 0, 1.45]]}, {"site": "Au2", "mean": 2.26, "tensor": [[2.64, 0.84, 1.25], [0.83, 1.81, -1.53], [1.49, -0.78, 2.33]]}, {"site": "O1", "mean": -1.83, "tensor": [[-1.51, 0, 0.85], [0, -2.57, 0], [0.92, 0, -1.4]]}, {"site": "O2", "mean": -1.87, "tensor": [[-1.89, 0.28, -1.16], [0.42, -1.88, 0.19], [-1.11, 0.08, -1.84]]}]}, "ground_state": {"method": "r²SCAN+U", "program": "dft", "energy_above_hull_meV_per_atom": 0, "magnetic_order": "antiferromagnetic"}, "notes_on_the_results": {"notes": ["Where the gap without exact exchange is narrow or closed, as it is here, HSE06's electronic permittivity can be far off."]}, "run_times": {"this_property": ["HSE06 single point (20 atoms, 32 k-points, spin-polarised): 38 s on 16 vCPUs (AMD EPYC).", "HSE06 DFPT permittivity and Born charges with their ground state (20 atoms, 32 k-points, further k-points of its own for the field's response, spin-polarised): 7.8 min on 32 vCPUs (AMD EPYC).", "Together these used 4.3 vCPU-hours."]}}